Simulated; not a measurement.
{"formula": "FeAl3Si2", "space_group": "Pbcn", "property": "a calculation that gave no result", "of": {"calculation": "a core-hole calculation", "settings": {"element": "Fe", "functional": "hse06"}}, "method": {"name": "a core-hole calculation in HSE06, for the crystal as relaxed in r²SCAN", "program": "dft"}, "notes": ["The remaining notes are on the crystal's structure and ground state.", "r²SCAN puts the magnetic metals Cr, Fe and Co too low in energy beside many of their compounds, so one that has been made can seem unstable, most of all where that element is among its competing phases."], "structure": {"cell": {"a": 6.022, "b": 6.025, "c": 9.408}, "sites": [["Fe", "4c", 0, 0.0118, 0.25], ["Al", "4a", 0, 0, 0], ["Al", "8d", 0.1397, 0.3675, 0.1366], ["Si", "8d", 0.1636, 0.3275, 0.8451]], "relaxed_in": "r²SCAN", "starting_structure": "a calculated one from the Materials Project"}, "ground_state": {"method": "r²SCAN", "program": "dft", "energy_above_hull_meV_per_atom": 16, "magnetic_order": "none"}, "notes_on_the_results": {"notes": ["The DFT code gave no binding energy, since with the hole the supercell's moments or occupations changed by more than it allows for a hole."]}, "run_times": {"this_calculation": ["HSE06 single point (24 atoms, 64 k-points): 5.1 min on 16 vCPUs (AMD EPYC).", "HSE06 ΔSCF core-level binding energy from a ground state and a spin-polarised core-hole run, with its final state rejected (48 atoms, 32 k-points): 87 min on 32 vCPUs (AMD EPYC).", "Together these used 48 vCPU-hours."]}}